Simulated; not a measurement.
{"step": "Si–Si + a free H atom → Si• + H–Si, or a bridge of H", "site": "a vacancy of O", "place": "1.2 Å into the amorphous SiO₂ from interface 1, amorphous La₂O₃ under amorphous SiO₂", "stack": "amorphous La₂O₃ on amorphous SiO₂", "series": ["the reactions of one O vacancy (at O38, a vacancy of O) in a stack of amorphous La₂O₃ on amorphous SiO₂, by the reagent", "the step Si–Si + a free H atom → Si• + H–Si, or a bridge of H, at the O vacancy of amorphous SiO₂ in a stack of amorphous La₂O₃ on amorphous SiO₂, by its depth at interface 1, amorphous La₂O₃ under amorphous SiO₂"], "model": "The clean cell has 195 atoms and is 11.0 × 11.0 Å in the plane. It repeats 13 Å of amorphous La₂O₃ and 13 Å of amorphous SiO₂, with no vacuum. The periodic stack has 13 Å of amorphous La₂O₃ and 13 Å of amorphous SiO₂, with two abrupt interfaces and no hydrogen. Both glasses were melted and quenched together, with walls to keep their cations from mixing, on the learned potential NEP89, and then annealed on the learned potential PET-MAD, while a restraint kept the layers from polarising along the normal. This one was chosen from 8 that r²SCAN relaxed, by their energies, gaps, built-in fields and odd coordinations. r²SCAN aged it by keeping whichever of 280 local disturbances lowered it, and relaxed its atoms and its period at a fixed area. It is one model of many possible local structures.", "method": "Plane-wave PAW DFT in our DFT code, with waves that fade out about a cutoff of 510 eV and end at 561, the one k-point (¼, ¼, ¼) and 0.01 eV of Gaussian smearing. A model of springs sketched routes for this step, with its possible partners and the sides from which they meet. A learned potential followed those, and proposed 3 routes. The meta-GGA r²SCAN took a single point at each one's top, and relaxed the ends of each, with all atoms free in a fixed lattice. It ran a climbing-image nudged elastic band of five inner images on 2 of them, and the one with about the lowest top is given, with a preference for the named bonds and for low ends. That path dipped under an end, so it was run again from the dip. The screened hybrid HSE06 then relaxed that route's ends and band again. The values in the double range-separated hybrid HISS and the long-range corrected hybrid LC-ωPBE are single points on HSE06's structures. The values in r²SCAN+rVV10 and the GGA RPBE are single points on r²SCAN's structures. The periodic images of each stage's fitted dipole are removed by this study's own model of layered dielectrics. Every functional's start, top and end were solved with a search for lower electronic states. This is one step at one site of one model, and another mechanism can be lower. The energies have no vibrations, tunnelling or temperature.", "known_errors": "Against 10 measured activation energies of H₂'s reaction with dangling bonds and of the H's loss, with zero-point terms, HSE06 was 0.35 eV off on average (16% of their size). That missed our marks, but beat predicting no change between like cases. The others' mean misses were: HISS 0.36 eV (17%), r²SCAN 0.39 eV (18%). At the Si and Ge of a channel, its barriers counted from H₂ in the gas were on average 0.33 eV too low (21%), and its energies to free an H atom 0.48 eV too high (18%). Some of the measured barriers count from H₂ dissolved in the oxide, which could move that first error by 0.1 eV (6%) either way. Those are all in Si, SiGe, SiC or SiO₂, and no other material's, passivant's or step's energy was checked. In 162 cases drawn at random, a wider search from another seed found a top over 0.1 eV lower in r²SCAN for 11, by up to 1.05 eV (65% of its barrier). In 124 cases, VASP's r²SCAN barrier on the same structures differed by 0.01 eV on average (0.9%). A site alone was relaxed once from the clean stack's structure, with no search for lower forms. ", "notes": ["In r²SCAN an atom over 5 Å away moves by over 0.4 Å between the ends, so the energies may include a change in the stack itself.", "In r²SCAN the start lies under 0.03 eV below the top, and so is hardly a minimum."], "conventions": "The reaction energy is the end's less the start's. Each is this route's own local minimum, with the reactants or the products side by side, and their lowest form can lie well under it. Atoms keep their numbers in the clean stack, but for added ones and the site's own H, which follow those, and z runs across the layers. Each near atom is given in one periodic image, so a bond may cross the cell's edge. An IAO charge is an atom's charge in our DFT code's intrinsic atomic orbitals.", "bonds_in_HSE06": {"broken": ["La34–O62", "Si102–Si107"], "formed": ["La25–O185", "Si107–H196"]}, "barrier_eV": {"HSE06": 0.08, "HISS": 0.07, "LC-ωPBE": 0.08, "r²SCAN": 0.01, "r²SCAN+rVV10": 0.01, "RPBE": 0.11}, "reverse_barrier_eV": {"HSE06": 1.29, "HISS": 1.34, "LC-ωPBE": 1.28, "r²SCAN": 1.27, "r²SCAN+rVV10": 1.25, "RPBE": 1.1}, "reaction_energy_eV": {"HSE06": -1.21, "HISS": -1.28, "LC-ωPBE": -1.2, "r²SCAN": -1.26, "r²SCAN+rVV10": -1.24, "RPBE": -0.99}, "eV over the neutral site alone and a free H atom": {"start": {"HSE06": 0.0, "HISS": -0.02, "LC-ωPBE": -0.02, "r²SCAN": -0.13, "r²SCAN+rVV10": -0.18, "RPBE": -0.03}, "top": {"HSE06": 0.08, "HISS": 0.05, "LC-ωPBE": 0.06, "r²SCAN": -0.11, "r²SCAN+rVV10": -0.17, "RPBE": 0.09}, "end": {"HSE06": -1.21, "HISS": -1.29, "LC-ωPBE": -1.22, "r²SCAN": -1.38, "r²SCAN+rVV10": -1.42, "RPBE": -1.01}}, "agreement_of_the_functionals": {"spread_of_the_barrier": "0.10 eV, or 125% of HSE06's barrier", "all_give_the_reaction_energy_one_sign": true}, "paths": {"HSE06": {"distance_along_it_angstrom": [0.0, 1.78, 3.1, 4.82, 6.13, 7.27, 8.47], "uncorrected_energy_eV": [0.0, 0.02, 0.04, 0.08, -0.03, -0.98, -1.21], "lengths_angstrom": {"La25–O185": [3.74, 3.73, 3.73, 3.75, 3.7, 3.33, 3.15], "La34–O62": [3.01, 3.04, 3.05, 3.04, 3.01, 3.14, 3.5], "Si102–Si107": [2.44, 2.44, 2.44, 2.44, 2.47, 2.89, 3.25], "Si102–H196": [4.48, 3.79, 3.44, 2.85, 2.3, 2.35, 2.5], "Si107–H196": [6.78, 5.75, 4.94, 3.52, 2.23, 1.49, 1.47]}}, "r²SCAN": {"distance_along_it_angstrom": [0.0, 1.3, 2.06, 3.15, 4.08, 5.09, 6.21], "uncorrected_energy_eV": [0.0, 0.01, 0.01, -0.06, -0.57, -1.14, -1.26], "lengths_angstrom": {"La25–O185": [3.62, 3.61, 3.63, 3.63, 3.52, 3.19, 3.1], "La34–O62": [2.73, 2.77, 2.75, 2.75, 2.73, 2.93, 3.35], "Si102–Si107": [2.43, 2.44, 2.44, 2.45, 2.51, 2.97, 3.23], "Si102–H196": [3.71, 3.16, 2.88, 2.31, 2.03, 2.39, 2.48], "Si107–H196": [5.42, 4.39, 3.74, 2.67, 1.68, 1.48, 1.47]}}}, "hydrogen's_vibrations_in_r²SCAN": {"moving_atoms_with_all_others_held": ["H196"], "harmonic_modes_per_cm": {"start": [58, 179, 191], "top": ["97i", 278, 380], "end": [795, 851, 2229]}, "zero_point_energy_to_add_eV": {"barrier": {"H": 0.014, "D": 0.01}, "reverse_barrier": {"H": -0.199, "D": -0.141}, "reaction_energy": {"H": 0.214, "D": 0.151}}}, "rates": {"about": "Estimates as (kT/h) exp(−barrier/kT), with any zero-point term above, and with no entropy or tunnelling. They are for atoms that already lie as at that end, so the supply of a reactant isn't in them. A barrier under 0.15 eV has none, nor has a path with no top between its ends, or an end that is held or that lies over a dip. The isotope ratio is from the harmonic partition functions of the modes above. An error of 0.1 eV is a factor of 18 at 125 °C, and of 6 at 400 °C.", "reverse at 125 °C": {"log10_per_second": {"HSE06": -0.9, "HISS": -1.5, "LC-ωPBE": -0.8, "r²SCAN": -0.6, "r²SCAN+rVV10": -0.4, "RPBE": 1.5}, "spread_in_decades": 3.0, "rate_over_that_with_D_for_every_moving_H": 4.3}, "reverse at 400 °C": {"log10_per_second": {"HSE06": 5.0, "HISS": 4.6, "LC-ωPBE": 5.1, "r²SCAN": 5.1, "r²SCAN+rVV10": 5.3, "RPBE": 6.4}, "spread_in_decades": 1.8, "rate_over_that_with_D_for_every_moving_H": 2.3}}, "electrons_in_HSE06": {"gap of amorphous La₂O₃, eV": 4.72, "start": {"iao_charges": {"H196": 0.01, "Si107": 1.33, "Si102": 1.34}, "hirshfeld_spins": {"H196": 0.9}}, "top": {"iao_charges": {"H196": 0.01, "Si107": 1.33, "Si102": 1.32}, "hirshfeld_spins": {"H196": 0.8}, "localised orbitals over the valence edge of amorphous La₂O₃": [{"eV": 4.83, "spin": "down", "filling": 0.0, "largest_shares": {"H196": 0.59}}]}, "end": {"iao_charges": {"H196": -0.17, "Si107": 1.47, "Si102": 1.34}, "hirshfeld_spins": {"Si102": 0.49, "O63": 0.09, "Si107": 0.08, "O183": 0.08}, "localised orbitals over the valence edge of amorphous La₂O₃": [{"eV": 1.57, "spin": "up", "filling": 1.0, "largest_shares": {"Si102": 0.44, "H196": 0.12, "O63": 0.11, "O183": 0.09}}, {"eV": 4.36, "spin": "down", "filling": 0.0, "largest_shares": {"Si102": 0.39, "H196": 0.12, "O63": 0.09, "O183": 0.08}}]}}, "ends_in_HSE06": {"start": [{"atom": "H196", "bonds_angstrom": {}}, {"atom": "Si107", "bonds_angstrom": {"O64": 1.604, "O185": 1.653, "O180": 1.672, "Si102": 2.442}, "bond_angles_degrees": [96.4, 101.7, 108.6, 112.4, 113.2, 124.6]}, {"atom": "Si102", "bonds_angstrom": {"O63": 1.611, "O46": 1.653, "O183": 1.666, "Si107": 2.442}, "bond_angles_degrees": [105.7, 105.8, 107.2, 108.7, 113.4, 115.6]}], "end": [{"atom": "H196", "bonds_angstrom": {"Si107": 1.469}}, {"atom": "Si107", "bonds_angstrom": {"H196": 1.469, "O64": 1.6, "O180": 1.65, "O185": 1.671}, "bond_angles_degrees": [104.4, 104.5, 108.8, 108.9, 112.1, 117.6]}, {"atom": "Si102", "bonds_angstrom": {"O63": 1.605, "O46": 1.645, "O183": 1.65}, "bond_angles_degrees": [108.1, 112.1, 112.9]}]}, "near_atoms_in_HSE06_angstrom": {"start": {"H196": [-3.8, -2.48, 0.17], "O183": [-1.68, 0.16, -1.96], "Si102": [-0.61, -0.96, -2.58], "O46": [-0.32, -2.28, -1.63], "O136": [2.59, -1.2, 0.1], "Si96": [2.26, -1.45, 1.65], "Si107": [1.56, 0.0, -3.17], "O185": [2.91, -0.08, -2.22], "Si101": [3.7, -0.82, -1.01], "O148": [-0.84, -3.82, 0.37], "Si124": [-0.65, -3.81, -1.24], "O180": [1.49, 1.63, -3.53], "Si125": [-3.17, 0.58, -2.56], "O63": [-1.3, -1.53, -3.92], "O64": [1.81, -0.9, -4.47], "La5": [-0.97, 2.28, -4.43], "O140": [-4.17, -0.63, -2.82], "O161": [4.41, -2.14, -1.59], "O186": [-2.99, 1.23, -4.05], "O172": [-1.91, -4.36, -2.1], "Si94": [2.37, 2.72, -4.47], "La15": [-3.6, -2.56, -4.23], "La34": [-0.1, -1.53, -6.09], "O192": [-4.87, -2.1, 3.36], "O166": [3.52, 1.93, -5.28], "La1": [3.42, -2.49, -5.21], "La25": [-5.4, 0.81, -4.65], "O62": [-2.83, -2.76, -6.39]}, "top, those over 0.1 Å from the start": {"H196": [0.0, 0.0, 0.0]}, "end, those over 0.1 Å from the start": {"H196": [1.07, -0.03, -1.81], "O183": [-2.07, -0.25, -1.82], "Si102": [-0.99, -1.18, -2.65], "O46": [-0.42, -2.43, -1.73], "O136": [2.67, -0.95, -0.07], "Si96": [2.34, -1.36, 1.45], "Si107": [1.94, 0.18, -2.98], "O185": [3.49, 0.08, -2.37], "Si101": [3.96, -0.78, -1.05], "Si124": [-0.7, -3.93, -1.23], "O180": [1.64, 1.74, -3.43], "Si125": [-3.38, 0.45, -2.54], "O63": [-1.6, -1.8, -4.0], "O64": [1.8, -0.83, -4.21], "O140": [-4.47, -0.65, -2.93], "O161": [4.46, -2.22, -1.53], "O186": [-3.0, 1.13, -3.97], "O172": [-2.0, -4.52, -1.98], "La15": [-3.82, -2.65, -4.31], "La34": [-0.05, -1.45, -6.0], "O166": [3.48, 2.03, -5.34], "La1": [3.33, -2.47, -5.13], "La25": [-5.5, 0.8, -4.68], "O62": [-3.16, -3.0, -6.48]}}, "other_routes_in_r²SCAN": ["Its top lies 0.34 eV under the given one's, and in it Si102–Si107 doesn't change as named and H196 starts bonded to Si102."], "run_times": ["r²SCAN relaxation in our DFT code (195 atoms): 94 s on 16 vCPUs (AMD EPYC).", "r²SCAN single point with a search for lower states in our DFT code, 2 runs (194 to 195 atoms): 114 to 141 s each on 16 vCPUs (AMD EPYC).", "sketches of the reaction's routes from a model of springs: 5 s on 2 vCPUs (AMD EPYC).", "searches for saddles and their ends with a learned potential, and not DFT (195 atoms): 65 s on one shared H100.", "r²SCAN single point in our DFT code, 3 runs (195 atoms): 78 to 194 s each on 16 vCPUs (AMD EPYC, Intel Xeon).", "r²SCAN relaxation of a reaction's end in our DFT code, 10 runs (194 to 195 atoms): 201 to 2,080 s each on 16 vCPUs (AMD EPYC, Intel Xeon).", "r²SCAN elastic band in our DFT code, 2 runs (195 atoms): 2,605 to 3,249 s each on 16 vCPUs (AMD EPYC).", "r²SCAN elastic band in our DFT code (195 atoms): 79 s on one H100.", "r²SCAN single point with a search for lower states in our DFT code, 3 runs (195 atoms): 13 to 17 s each on one H100.", "HSE06 relaxation in our DFT code (195 atoms): 438 s on 16 vCPUs (AMD EPYC).", "HSE06 single point with a search for lower states in our DFT code (195 atoms): 28 s on one H200.", "HSE06 relaxation of a reaction's end in our DFT code, 2 runs (195 atoms): 33 to 49 s each on one H100.", "HSE06 elastic band in our DFT code (195 atoms): 214 s on one H100.", "HSE06 single point with a search for lower states in our DFT code, 3 runs (195 atoms): 33 to 60 s each on one H100.", "HSE06 relaxation of a reaction's end in our DFT code (194 atoms): 782 s on 16 vCPUs (Intel Xeon).", "HSE06 single point with a search for lower states in our DFT code (194 atoms): 589 s on 32 vCPUs (AMD EPYC).", "HISS single point with a search for lower states in our DFT code, 3 runs (195 atoms): 43 to 70 s each on one H100.", "HISS single point with a search for lower states in our DFT code (195 atoms): 43 s on one H200.", "HISS single point with a search for lower states in our DFT code (194 atoms): 540 s on 32 vCPUs (AMD EPYC).", "RPBE single point with a search for lower states in our DFT code, 3 runs (195 atoms): 12 to 15 s each on one H100.", "RPBE single point with a search for lower states in our DFT code, 2 runs (194 to 195 atoms): 112 to 129 s each on 16 vCPUs (AMD EPYC, Intel Xeon 6975P-C).", "r²SCAN+rVV10 single point with a search for lower states in our DFT code, 3 runs (195 atoms): 13 to 17 s each on one H100.", "r²SCAN+rVV10 single point with a search for lower states in our DFT code, 2 runs (194 to 195 atoms): 241 to 275 s each on 16 vCPUs (AMD EPYC 9755, Intel Xeon).", "LC-ωPBE single point with a search for lower states in our DFT code, 5 runs (194 to 195 atoms): 63 to 125 s each on one H100.", "r²SCAN displacements of hydrogen in our DFT code, 3 runs (195 atoms): 531 to 561 s each on 16 vCPUs (AMD EPYC 9755)."]}